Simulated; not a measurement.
{"formula": "TiCuSi2", "space_group": "P4/nmm", "property": "surface energy and work function", "of": {"face": "(1 0 0)", "termination": "TiCuSi2, with TiCuSi2 at 1.79 Å beneath it as cut"}, "method": {"name": "r²SCAN on a slab", "program": "dft", "known_error": "In our r²SCAN tests, work functions were 0.2 eV too low on average and up to 0.7 (37 faces of 16 crystals), and five elements' mean surface energies within 21% of measurement; compounds' are untested."}, "notes": ["The surface stress is rough: in our test on one face of a metal, it went from 0.8 to 1.9 N/m with the mesh and the thickness.", "The slab is bare and stoichiometric. A learned potential (PET-OMat) chose its cut and starting positions, from which r²SCAN relaxed it. A reconstruction may have been missed, and no other thickness was tried."], "values": {"surface_energy_J_per_m2": 2.15, "work_function_eV": 4.58, "tensile_surface_stress_averaged_over_directions_N_per_m": 1.2, "outer_atoms_move_out_from_slab_middle_A": {"Ti": -0.11, "Cu": -0.01, "Si": {"least": -0.09, "greatest": 0.06}}}, "structure": {"origin_choice": 2, "cell": {"a": 3.572, "c": 8.518}, "sites": [["Ti", "2c", 0.25, 0.25, 0.2687], ["Cu", "2a", 0.75, 0.25, 0], ["Si", "2b", 0.75, 0.25, 0.5], ["Si", "2c", 0.25, 0.25, 0.8127]], "relaxed_in": "r²SCAN", "starting_structure": "a calculated one from the Alexandria database", "slab": {"atoms": 24, "thickness_A": 10.7, "surface_cell": {"a": 3.57, "b": 8.52, "gamma": 90.0}}}, "ground_state": {"method": "r²SCAN", "program": "dft", "energy_above_hull_meV_per_atom": 0, "magnetic_order": "none"}, "notes_on_the_results": {"notes": ["The cut breaks 19.7 Ti–Si (2.62 to 2.66 Å), 6.6 Cu–Cu (2.53 Å), 6.6 Cu–Si (2.39 Å), 6.6 Si–Si (2.53 Å) and 6.6 Ti–Cu (2.90 Å) bonds per nm², for the two new faces together."]}, "run_times": {"this_property": ["The learned potential PET-OMat, first guess at the structure, which DFT may not use (8 atoms): 10 s on 4 vCPUs (AMD EPYC).", "The learned potential PET-OMat, screening and relaxations of candidate slabs, 3 runs (at most 112 atoms): from 29 s (1 face) to 4.0 min (13 faces) on 16 vCPUs, summing to 5.0 min.", "r²SCAN relaxation in a fixed cell, 3 runs (cell with vacuum): from 34 s (16 atoms, 121 k-points, 6 steps) to 1.7 min (40 atoms, 32 k-points, 5 steps) on 16 vCPUs (Intel Xeon), summing to 3.0 min.", "r²SCAN single point, 2 runs (cell with vacuum): 14 s (24 atoms, 112 k-points) and 55 s (40 atoms, 66 k-points) on 16 vCPUs (AMD EPYC).", "r²SCAN single point, 4 runs: from 33 s (8 atoms, 2,048 k-points) to 2.1 min (8 atoms, 1,980 k-points) on 4 vCPUs (Intel Xeon), summing to 4.6 min.", "Together these used 2.8 vCPU-hours.", "These runs were for 3 cuts of its faces together."]}}